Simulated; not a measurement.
{"formula": "La2MgN", "space_group": "R3m", "property": "plasma frequency and Fermi velocity", "method": {"name": "r²SCAN+rVV10", "program": "The DFT code and BoltzTraP2 26.3.1", "known_error": "In our tests on 28 metals, its plasma frequencies missed the measured ones by 13% in the median and were mostly too high, most of all in the magnets Fe and FeSn, at 1.7 and 2.6 times the measured."}, "notes": ["BoltzTraP2 interpolated the bands from 256 irreducible k-points. The sums over the Fermi surface are at 300 K, without spin–orbit coupling. The plasma frequency is Drude's, unscreened. All electrons are taken to have one mean free path λ, which isn't calculated. Correlations that make electrons heavier are left out.", "These are the figures of the magnetic order that is given, and can change much with that order.", "The remaining notes are on the crystal's structure and ground state.", "r²SCAN+rVV10 can give a metal moments that are too large, or that the real one lacks, and can choose the wrong order."], "caution": "The crystal's structure or ground state is in some doubt; see the notes after the results.", "structure": {"cell": {"a": 3.665, "c": 26.881}, "sites": [["La", "3a", 0, 0, 0], ["La", "3a", 0, 0, 0.2266], ["Mg", "3a", 0, 0, 0.4469], ["N", "3a", 0, 0, 0.6146]], "relaxed_in": "r²SCAN+rVV10", "starting_structure": "a calculated one from the Alexandria database"}, "values": {"plasma_frequency_eV": 2.64, "rms_fermi_velocity_1e5_m_per_s": 4.41, "resistivity_times_mean_free_path_1e-16_ohm_m2": 34.8, "lowest_plasma_frequency_eV": 1.64, "highest_plasma_frequency_eV": 3.01, "resistivity_times_mean_free_path_along_best_axis_1e-16_ohm_m2": 28.0, "resistivity_times_mean_free_path_along_worst_axis_1e-16_ohm_m2": 67.1, "spin_polarisation_of_current_percent": -27}, "ground_state": {"method": "r²SCAN+rVV10", "program": "dft", "energy_above_hull_meV_per_atom": 103, "magnetic_order": "ferromagnetic", "kind_of_order_is_decided_in_this_method": false}, "notes_on_the_results": {"notes": ["The plasma frequency is 3.01 eV in the ab plane and 1.64 along c, with a root mean square of 2.64.", "The resistivity times λ is 28.0 × 10⁻¹⁶ Ω m² in the ab plane and 67.1 along c, with a harmonic mean of 34.8.", "The mean plasma frequency is 1.59 eV for the majority spin and 2.10 eV for the minority spin, which add in squares. In these sums the two spins have 0.21 and 0.14 states per eV and atom, with root-mean-square velocities of 3.46 and 5.52 × 10⁵ m/s. With one relaxation time, the current's spin polarisation is 27%, in favour of the minority spin.", "The remaining notes are on the crystal's structure and ground state.", "The magnetic order is undecided, since no order with opposed spins was tried."]}, "run_times": {"this_property": ["r²SCAN+rVV10 single point with band energies, 3 runs (4 atoms, 2,700 k-points, spin-polarised): from 21 s (bands at 320 k-points) to 46 s (bands at 256 k-points) on 16 vCPUs, summing to 1.9 min.", "BoltzTraP2, band interpolation and Boltzmann transport, 2 runs (4 atoms, 5 bands): 7 s (88 irreducible k-points) and 8 s (256 irreducible k-points) on 4 vCPUs (AMD EPYC).", "Together these used 31 vCPU-minutes."]}}